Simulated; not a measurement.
{"formula": "FeCoNiPt", "space_group": "Pmmm", "property": "orbital make-up of the electronic states", "method": {"name": "r²SCAN, with Löwdin's projections of the states", "program": "our DFT code", "known_error": "In our tests on 61 crystals, our DFT code and VASP agreed within 0.05 eV on a centre and 1 point on a share nine times in ten, but another choice of orbitals often changes a share by 10 to 60% of itself, and typically moves a centre by 0.1 eV, or by 0.3 for an early metal's d and 0.7 for a metal's p."}, "notes": ["Our DFT code projects the states on free atoms' orbitals, made orthogonal by Löwdin's method, and our own script averages over energy, so counts and shares are approximate.", "A shell's centre is the mean energy of the middle 80% of its filled states, over all its element's atoms, and its marks are the means around their 10% and 90% points. Its count includes its share of the bonds, so a formally empty shell has one too.", "Energies are from the Fermi level, and states are counted down to −12 eV. A shell may have gaps between its marks, so its centre is a mean and needn't be a level. Weight in a distant band can pull a mark far out, and the centre too.", "Densities of states are of both spins, and are converged to about 5%, except beside narrow peaks and in dips. Those at the Fermi level are averaged over about 0.1 eV, so beside a steep edge they take in its tail.", "The rest of the states lies in shells that aren't named, such as most elements' outer s, or in no orbital, as between the atoms. Most metals' empty p shells aren't projected on, so their neighbours' counts and shares take in part of that weight.", "These states are calculated without spin–orbit coupling, which would split Pt 5d.", "The remaining notes are on the crystal's structure and ground state.", "r²SCAN puts the magnetic metals Cr, Fe and Co too low in energy beside many of their compounds, so one that has been made can seem unstable, most of all where that element is among its competing phases.", "r²SCAN can give a metal moments that are too large, or that the real one lacks, and can choose the wrong order."], "structure": {"cell": {"a": 3.609, "b": 3.665, "c": 3.723}, "sites": [["Fe", "1a", 0, 0, 0], ["Co", "1f", 0.5, 0.5, 0], ["Ni", "1d", 0.5, 0, 0.5], ["Pt", "1g", 0, 0.5, 0.5]], "relaxed_in": "r²SCAN", "starting_structure": "a calculated one from the Alexandria database"}, "values": {"filled_shells": {"Fe 3d": {"electrons_per_atom": 6.6, "centre_eV": -3.39, "lower_mark_eV": -5.5, "upper_mark_eV": -1.1}, "Co 3d": {"electrons_per_atom": 7.7, "centre_eV": -2.5, "lower_mark_eV": -4.9, "upper_mark_eV": -0.6}, "Ni 3d": {"electrons_per_atom": 8.8, "centre_eV": -2.01, "lower_mark_eV": -4.3, "upper_mark_eV": -0.8}, "Pt 5d": {"electrons_per_atom": 9.0, "centre_eV": -4.0, "lower_mark_eV": -5.9, "upper_mark_eV": -1.3}}, "states_at_the_fermi_level_per_eV_per_atom": 0.5, "mean_states_per_eV_per_atom_in_ranges_from_the_fermi_level": {"−1.5 to 0 eV": 1.43, "−0.3 to 0 eV": 0.72, "0 to 0.3 eV": 0.37, "0 to 1.5 eV": 0.83}, "shares_at_the_fermi_level_percent": {"Co 3d": 34, "Ni 3d": 19, "Fe 3d": 15, "Pt 5d": 10, "the rest": 22}, "states_at_the_fermi_level_per_eV_per_atom_of_its_element": {"Fe 3d": 0.31, "Co 3d": 0.67, "Ni 3d": 0.38, "Pt 5d": 0.19}}, "ground_state": {"method": "r²SCAN", "program": "our DFT code", "energy_above_hull_meV_per_atom": 5, "magnetic_order": "ferromagnetic"}, "notes_on_the_results": {"notes": ["Within 1.5 eV of the Fermi level the density of states, per eV and atom and averaged over about 0.1 eV, is highest (2.61) at the lower end of that range. Within 1.5 eV of the Fermi level it is lowest (0.33) at +0.30 eV."]}, "run_times": {"this_property": ["Our DFT code, r²SCAN single point with density of states (4 atoms, 10×10×10 k-mesh, 18×18×18 k-mesh for the density of states, spin-polarised): 38 s on 16 vCPUs (AMD EPYC)."]}}